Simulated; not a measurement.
{"formula": "BaSr2In2O6", "space_group": "I4mm", "property": "dielectric response", "method": {"name": "r²SCAN perturbation theory, at 0 K", "program": "dft", "known_error": "In our tests against measurements, in r²SCAN, electronic permittivities of main-group and closed-shell compounds were typically 4% too high (65 crystals)."}, "notes": ["In our tests on crystals that have gaps under 1.5 eV and no Pb or Bi, the electronic permittivity was up to 40% off.", "The indices and the reflectance, at normal incidence, hold well below the gap and above the vibrations, and the polarisability is by Clausius and Mossotti's relation. A single permittivity is a mean over directions, and the single index and the reflectance follow from the mean electronic permittivity. The principal indices are listed lowest first, and the birefringence is their spread.", "Tensors have x along a and y in the plane of a and b, and a Born tensor is that of the atom at its site's listed position, with a row for each direction of the field. An element's sites are numbered in the structure's order.", "The listed frequencies are harmonic, at Γ and transverse, with each degenerate set given once, and a negative one is imaginary. Stability away from Γ wasn't calculated.", "The remaining notes are on the crystal's structure and ground state.", "The gap of an oxide of Zn, Cd, In or tetravalent Sn in r²SCAN is often half the real one."], "structure": {"cell": {"a": 4.143, "c": 20.713}, "sites": [["Ba", "2a", 0, 0, 0], ["Sr", "2a", 0, 0, 0.1837], ["Sr", "2a", 0, 0, 0.3643], ["In", "2a", 0, 0, 0.5843], ["In", "2a", 0, 0, 0.7811], ["O", "2a", 0, 0, 0.4827], ["O", "2a", 0, 0, 0.8807], ["O", "4b", 0, 0.5, 0.1057], ["O", "4b", 0, 0.5, 0.2637]], "relaxed_in": "r²SCAN", "starting_structure": "a calculated one from the Materials Project"}, "values": {"static_permittivity": null, "electronic_permittivity": 4.03, "ionic_permittivity": null, "refractive_index": 2.01, "principal_refractive_indices": [1.962, 2.031, 2.031], "birefringence": 0.069, "reflectance_below_the_gap": 0.112, "electronic_polarisability_Å3_per_formula_unit": 21.3, "static_permittivity_tensor": null, "electronic_permittivity_tensor": [[4.12, 0, 0], [0, 4.12, 0], [0, 0, 3.85]], "born_charges_e": [{"site": "Ba", "mean": 2.57, "tensor": [[2.42, 0, 0], [0, 2.42, 0], [0, 0, 2.87]]}, {"site": "Sr1", "mean": 2.48, "tensor": [[2.21, 0, 0], [0, 2.21, 0], [0, 0, 3.03]]}, {"site": "Sr2", "mean": 2.44, "tensor": [[2.32, 0, 0], [0, 2.32, 0], [0, 0, 2.69]]}, {"site": "In1", "mean": 3.08, "tensor": [[3.53, 0, 0], [0, 3.53, 0], [0, 0, 2.18]]}, {"site": "In2", "mean": 3.05, "tensor": [[3.46, 0, 0], [0, 3.46, 0], [0, 0, 2.23]]}, {"site": "O1", "mean": -2.29, "tensor": [[-2.14, 0, 0], [0, -2.14, 0], [0, 0, -2.6]]}, {"site": "O2", "mean": -2.27, "tensor": [[-1.91, 0, 0], [0, -1.91, 0], [0, 0, -2.99]]}, {"site": "O3", "mean": -2.28, "tensor": [[-2.97, 0, 0], [0, -2.0, 0], [0, 0, -1.87]]}, {"site": "O4", "mean": -2.25, "tensor": [[-2.96, 0, 0], [0, -1.95, 0], [0, 0, -1.84]]}], "infrared_active_frequencies_cm-1": [-55, 67, 101, 125, 127, 131, 157, 158, 177, 190, 238, 261, 270, 380, 543, 568, 604, 616], "permittivity_that_each_adds": null, "other_optical_frequencies_cm-1": [124, 228], "highest_polar_longitudinal_frequency_cm-1": 660}, "ground_state": {"method": "r²SCAN", "program": "dft", "energy_above_hull_meV_per_atom": 46, "magnetic_order": "none"}, "notes_on_the_results": {"notes": ["The static permittivity is too unsure to count as a result. A vibration at Γ is imaginary, at 55i cm⁻¹, so in r²SCAN the crystal would distort, unless zero-point motion or heat holds it. The ions' response holds only at a minimum. Moving the atoms along the vibration at 55i cm⁻¹ would lower the space group to Cm, or further, depending on how its components are combined. From the electrons and the real vibrations alone, the static permittivity would be 15.8 in the plane of a and b and 16.4 along c, with a mean of 16.0. That leaves out a polar vibration that came out imaginary or at zero, so a real crystal's value may be far higher for a field along that vibration's dipole.", "The lowest optical vibration's kinetic energy is 52% Sr and 47% O, and the highest one's 94% O.", "By site, the lowest vibration's kinetic energy is 51% Sr2 and 45% O2."]}, "run_times": {"this_property": ["r²SCAN DFPT Γ-point phonons, permittivity and Born charges with their ground state (11 atoms, 100 k-points, further k-points of its own for the field's response): 58 s on 16 vCPUs (Intel Xeon)."]}}